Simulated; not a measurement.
{"formula": "ReO2", "space_group": "P2_1/c", "property": "band gap", "method": {"name": "HSE06, without phonons or spin–orbit coupling", "program": "dft", "known_error": "In our one test on a magnet of a 4d or 5d metal HSE06's gap was about 2 eV wider than the measured one, and in 44 magnetic insulators of 3d metals it missed by 0.7 eV on average."}, "notes": ["Whether the gap is direct is judged in the zone of the magnetic cell, which is twice as large as the crystal's primitive cell and folds its bands.", "HSE06 with spin–orbit coupling isn't set up here for magnets.", "Spin–orbit coupling, which is left out, may change this gap.", "An atomic sphere holds only a third to three quarters of a 4d or 5d ion's spin.", "The remaining notes are on the crystal's structure and ground state.", "Without a U, r²SCAN can turn an insulating oxide or halide with moments into a metal.", "The magnetic orders were compared without spin–orbit coupling, which is strong on Re, and can change which is lowest.", "r²SCAN can give a metal moments that are too large, or that the real one lacks, and can choose the wrong order."], "caution": "Some of these results are doubtful; see the notes after them.", "values": {"band_gap_eV": 1.24, "gap_type": "indirect", "least_direct_gap_eV": 1.45, "band_gap_with_spin_orbit_eV": null, "sizes_of_the_largest_moments_within_atomic_spheres_μB": {"Re": 0.92}}, "structure": {"cell": {"a": 5.503, "b": 4.882, "c": 5.571, "beta": 119.62}, "sites": [["Re", "4e", 0.2324, 0.0071, 0.2149], ["O", "4e", 0.1197, 0.6995, 0.37], ["O", "4e", 0.3887, 0.1818, 0.5941]], "relaxed_in": "r²SCAN", "starting_structure": "a calculated one from the Materials Project"}, "ground_state": {"method": "r²SCAN", "program": "dft", "energy_above_hull_meV_per_atom": 86, "band_gap_eV": 0.0, "band_gap_with_spin_orbit_eV": 0.0, "magnetic_order": "antiferromagnetic"}, "notes_on_the_results": {"notes": ["HSE06 can hold up moments and open a false gap in a compound of a 4d or 5d metal that is really a metal, as many ruthenates and molybdates are.", "The structure was relaxed as a metal's, since r²SCAN leaves it no gap.", "The remaining notes are on the crystal's structure and ground state.", "The crystal lies 86 meV per atom above another structure of this formula, a measured one (COD 9009092) in space group Pbcn.", "Spin–orbit coupling takes the ground state's density of states at the Fermi level from 0.09 to 0.13 per eV per atom."]}, "run_times": {"this_property": ["HSE06 single point with band energies, 2 runs (24 atoms, 64 k-points, spin-polarised): 1.8 min (bands at 6 k-points) and 2.5 min (bands at 14 k-points) on 16 vCPUs (AMD EPYC)."]}}